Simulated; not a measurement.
{"formula": "NbPt2Zn", "space_group": "P4/mmm", "property": "surface energy and work function", "of": {"face": "(0 0 1)", "termination": "half a plane of Zn, with Pt at 1.78 Å beneath it as cut"}, "method": {"name": "r²SCAN on a slab", "program": "dft", "known_error": "In our r²SCAN tests, work functions were 0.2 eV too low on average and up to 0.7 (37 faces of 16 crystals), and five elements' mean surface energies within 21% of measurement; compounds' are untested."}, "notes": ["The surface stress is rough: in our test on one face of a metal, it went from 0.8 to 1.9 N/m with the mesh and the thickness.", "The cut leaves half of one plane on each side, and a face that ends in a whole plane can have very different values.", "The cut breaks 49.5 Pt–Zn (2.68 Å) and 12.4 Zn–Zn (2.84 Å) bonds per nm², for the two new faces together.", "The slab is bare and stoichiometric. A learned potential (PET-OMat) chose its cut and starting positions, from which r²SCAN relaxed it. A reconstruction may have been missed, and no other thickness was tried.", "The values leave out spin–orbit coupling."], "values": {"surface_energy_J_per_m2": 1.77, "work_function_eV": 4.29, "tensile_surface_stress_averaged_over_directions_N_per_m": 0.4, "outer_atoms_move_out_from_slab_middle_A": {"Zn": -0.21}}, "structure": {"cell": {"a": 2.842, "c": 7.508}, "sites": [["Nb", "1a", 0, 0, 0], ["Pt", "2h", 0.5, 0.5, 0.263], ["Zn", "1b", 0, 0, 0.5]], "relaxed_in": "r²SCAN", "starting_structure": "a calculated one from the Open Quantum Materials Database", "slab": {"atoms": 16, "thickness_A": 15.0, "surface_cell": {"a": 2.84, "b": 5.68, "gamma": 90.0}}}, "ground_state": {"method": "r²SCAN", "program": "dft", "energy_above_hull_meV_per_atom": 0, "magnetic_order": "none"}, "notes_on_the_results": {"notes": ["Another cut of this face gives 1.69 J/m², as the mean of its two sides."]}, "run_times": {"this_property": ["The learned potential PET-OMat, first guess at the structure, which DFT may not use (4 atoms): 11 s on 4 vCPUs (AMD EPYC).", "The learned potential PET-OMat, screening and relaxations of candidate slabs, 3 runs (at most 112 atoms): from 28 s (1 face) to 92 s (14 faces) on 16 vCPUs (AMD EPYC), summing to 2.6 min.", "r²SCAN relaxation in a fixed cell (8 atoms, 169 k-points, cell with vacuum, 4 steps): 29 s on 4 vCPUs (Intel Xeon).", "r²SCAN relaxation in a fixed cell, 5 runs (cell with vacuum): from 14 s (16 atoms, 91 k-points, 5 steps) to 2.1 min (48 atoms, 39 k-points, 8 steps) on 16 vCPUs, summing to 5.1 min.", "r²SCAN single point, 5 runs: from 23 s (4 atoms, 3,249 k-points) to 93 s (8 atoms, 1,900 k-points) on 4 vCPUs (Intel Xeon), summing to 4.0 min.", "r²SCAN single point, 6 runs: from 16 s (8 atoms, 1,710 k-points) to 2.2 min (48 atoms, 76 k-points, cell with vacuum) on 16 vCPUs, summing to 5.2 min.", "Together these used 3.7 vCPU-hours.", "These runs were for 6 cuts of its faces together."]}}